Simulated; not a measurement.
{"formula": "Sc5Ga3Al", "space_group": "P6_3/mcm", "property": "a calculation that gave no result", "of": {"calculation": "magnetocrystalline anisotropy", "settings": {"functional": "r2SCAN", "self-consistent": false}}, "method": {"name": "magnetocrystalline anisotropy, for the crystal as relaxed in r²SCAN", "program": "dft"}, "caution": "The crystal's structure or ground state is in some doubt; see the notes after the results.", "structure": {"cell": {"a": 8.274, "c": 5.98}, "sites": [["Sc", "4d", "1/3", "2/3", 0], ["Sc", "6g", 0.2907, 0, 0.25], ["Ga", "6g", 0.6307, 0, 0.25], ["Al", "2b", 0, 0, 0]], "relaxed_in": "r²SCAN", "starting_structure": "a calculated one from the Alexandria database"}, "ground_state": {"method": "r²SCAN", "program": "dft", "energy_above_hull_meV_per_atom": 57, "magnetic_order": "ferromagnetic", "kind_of_order_is_decided_in_this_method": false}, "notes_on_the_results": {"notes": ["The anisotropy is not settled, since the spins' response to spin–orbit coupling could not be solved.", "The remaining notes are on the crystal's structure and ground state.", "The magnetic order is undecided, since the lowest states are too close to rank with confidence. DFT often gives a metal weak moments that the real one lacks, so this one's may not be real."]}, "run_times": {"this_calculation": ["r²SCAN single point with force-theorem magnetic anisotropy, stopped by an error (18 atoms, 175 k-points, spin-polarised): 72 s on 16 vCPUs (AMD EPYC)."]}}